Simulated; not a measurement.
{"formula": "AgAlSi3O8", "space_group": "P-1", "property": "lattice thermal conductivity", "of": {"temperature_K": 300}, "method": {"name": "the phonons' Boltzmann equation with three-phonon, four-phonon and isotope scattering, and wave-like tunnelling between branches, on forces from r²SCAN", "program": "The DFT code, and phono3py 4.13, with our own scripts for the force constants, the four-phonon rates and the isotopes' scattering", "known_error": "In our test of r²SCAN near 300 K on 7 crystals with such strongly damped phonons, it was typically a factor of 1.4 from the measured value, and mostly too low. Our first tests had four-phonon rates from the quartic constants alone. With this record's method, on r²SCAN's or r²SCAN+rVV10's forces from the DFT code, 68 crystals' conductivities near 300 K lay a median of 12% above their measured values, and missed them by a factor of 1.3 on average. Most of those have no molecular ion."}, "notes": ["The crystal is taken as perfectly ordered, and any mixing of its elements on one kind of site, as in a solid solution, would usually lower the conductivity, and greatly if their masses differ widely.", "The conductivity is a mean over directions, for the perfect lattice as it is at 0 K, whether or not that survives to this temperature.", "The force constants were fitted to the forces in 142 randomly displaced supercells, with Born charges found by perturbation theory with r²SCAN.", "The strongest bonds set the cubic forces' share, which says little of a loosely held atom.", "The carriers' medians are weighted by the heat that each mode carries, and that of the free path needn't be the product of the other two. These medians follow whichever modes still carry the heat, so more scattering can raise them.", "Branches are counted from the lowest at each wavevector.", "The phonons' mesh has 245 wavevectors, and a listed mode's share of the heat is that of all its equivalent wavevectors together. The modes nearest Γ also stand for the longer waves that the mesh misses, so their shares, and those of the lowest frequencies, depend on the mesh.", "Tunnelling between branches is in the conductivity, and is left out of the shares of the heat and of the medians.", "An element's sites are numbered in the order in which the structure lists them.", "Wavevectors q are in the reciprocal axes of the conventional cell.", "The remaining notes are on the crystal's structure and ground state.", "r²SCAN puts Cu's and Ag's filled d levels too high, so such a compound's gap is typically 0.8 to 1.5 eV too narrow, and can close."], "caution": "Some of these results are doubtful; see the notes after them.", "values": {"conductivity_W_per_m_K": 1.6, "conductivity_by_axis_W_per_m_K": {"a": 1.9, "b": 1.7, "c": 1.5}, "principal_conductivities_W_per_m_K": [1.2, 1.7, 2.0], "isotopically_pure_conductivity_W_per_m_K": 1.6, "conductivity_in_100_nm_grains_W_per_m_K": 1.6, "conductivity_by_axis_within_one_100_nm_grain_W_per_m_K": {"a": 1.9, "b": 1.6, "c": 1.5}, "frequency_below_which_heat_is_carried_in_100_nm_grains_cm-1": {"50%": 194, "90%": 574}, "percent_of_heat_by_the_lowest_three_branches_in_100_nm_grains": 14, "lattice_thermal_diffusivity_mm2_per_s": 0.8, "isochoric_heat_capacity_MJ_per_m3_K": 2.03, "heat_carriers": {"median_free_path_nm": 1.5, "median_speed_km_per_s": 1.9, "median_lifetime_ps": 0.85, "percent_of_heat_capacity_that_carries_half_the_heat": 11}, "frequency_below_which_heat_is_carried_cm-1": {"50%": 187, "90%": 570}, "percent_of_heat_by_frequency_cm-1": {"0 to 100": 31, "100 to 200": 22, "200 to 300": 14, "300 to 400": 11, "400 to 500": 8, "500 to 600": 8, "600 to 700": 4, "over 700": 3}, "percent_of_heat_by_branch": {"1": 5, "2": 5, "3": 7, "4": 5, "5": 3, "6": 2, "7 to 78": 74}, "modes_that_carry_the_most_heat": [{"branch": 2, "at": "q = (0, 1/7, 0)", "equivalent_wavevectors": 2, "frequency_cm-1": 23, "speed_km_per_s": 3.0, "lifetime_ps": 12, "percent_of_heat": 1.7}, {"branch": 1, "at": "q = (0, 1/7, 0)", "equivalent_wavevectors": 2, "frequency_cm-1": 17, "speed_km_per_s": 2.5, "lifetime_ps": 15, "percent_of_heat": 1.5}, {"branch": 2, "at": "q = (1/7, 0, 0)", "equivalent_wavevectors": 2, "frequency_cm-1": 19, "speed_km_per_s": 2.8, "lifetime_ps": 9.9, "percent_of_heat": 1.2}, {"branch": 3, "at": "q = (1/7, 0, −1/5)", "equivalent_wavevectors": 2, "frequency_cm-1": 38, "speed_km_per_s": 3.8, "lifetime_ps": 4.6, "percent_of_heat": 1.2}, {"branch": 1, "at": "q = (0, 1/7, −1/5)", "equivalent_wavevectors": 2, "frequency_cm-1": 23, "speed_km_per_s": 2.5, "lifetime_ps": 7.8, "percent_of_heat": 1.0}, {"branch": 5, "at": "q = (1/7, −1/7, 0)", "equivalent_wavevectors": 2, "frequency_cm-1": 55, "speed_km_per_s": 5.3, "lifetime_ps": 2.0, "percent_of_heat": 0.9}, {"branch": 2, "at": "q = (0, 1/7, −1/5)", "equivalent_wavevectors": 2, "frequency_cm-1": 27, "speed_km_per_s": 2.5, "lifetime_ps": 5.5, "percent_of_heat": 0.7}, {"branch": 1, "at": "q = (1/7, −1/7, 0)", "equivalent_wavevectors": 2, "frequency_cm-1": 18, "speed_km_per_s": 2.3, "lifetime_ps": 8.2, "percent_of_heat": 0.7}], "heat_capacity_weighted_anharmonic_linewidth_percent_of_frequency": 4.0, "cubic_forces_at_classical_thermal_displacements_percent_of_harmonic": 14, "four_phonon_percent_of_heat_carrying_phonons_scattering": 13, "tunnelling_percent_of_conductivity": 36}, "structure": {"cell": {"a": 7.18, "b": 7.504, "c": 7.762, "alpha": 114.36, "beta": 108.44, "gamma": 99.65}, "sites": [["Ag", "2i", 0.1583, 0.2852, 0.2653], ["Al", "2i", 0.2044, 0.8412, 0.1758], ["Si", "2i", 0.24, 0.1877, 0.8182], ["Si", "2i", 0.3094, 0.5874, 0.8043], ["Si", "2i", 0.3629, 0.8064, 0.5649], ["O", "2i", 0.0379, 0.1293, 0.8571], ["O", "2i", 0.1804, 0.703, 0.9202], ["O", "2i", 0.2264, 0.339, 0.7166], ["O", "2i", 0.262, 0.9798, 0.6606], ["O", "2i", 0.2812, 0.7174, 0.3182], ["O", "2i", 0.2783, 0.6095, 0.5969], ["O", "2i", 0.3855, 0.0952, 0.3071], ["O", "2i", 0.4433, 0.3113, 0.0425]], "relaxed_in": "r²SCAN", "starting_structure": "a calculated one from the Materials Project"}, "ground_state": {"method": "r²SCAN", "program": "dft", "energy_above_hull_meV_per_atom": 16, "magnetic_order": "none"}, "notes_on_the_results": {"notes": ["The isotopes' scattering is by Tamura's formula, with each atom's density of modes from our own sum over 12,820 wavevectors, in place of phono3py's widths.", "The four-phonon rates are our own sum of the golden rule. Beside the quartic constants, their amplitude has the cubic ones in second order, which cancel much of the quartic term where stiff bonds swing.", "Resonances, which the three-phonon rates already count, are subtracted from the four-phonon ones, and a rate that then falls below zero is set to zero.", "The direction of the lowest principal value lies 10° from the normal to a and b.", "The conductivity would be 12% higher without four-phonon scattering, and unchanged in the relaxation-time approximation.", "Our own correction for the longest sound waves, which phono3py's mesh samples poorly, gives 3% of the conductivity.", "The grains' walls are taken to scatter every phonon. The conductivity in grains includes 0.59 W/(m K) of tunnelling, which was calculated again with the walls' scattering added to the modes' widths. The values by axis within one grain include tunnelling.", "Tunnelling isn't calculated again for the mean values without four-phonon scattering and with one isotope of each element, but is held at 0.59 W/(m K).", "By the fitted force constants, the lowest optical mode at Γ is 30 cm⁻¹, with 99% of its kinetic energy on Ag; and the lowest mode of the waves that double the cell, at q = (1/2, 1/2, 1/2), is 20 cm⁻¹, with 77% of its kinetic energy on O (23% on O1 and 14% on O8) and 20% on Si (10% on Si2). Under 40 cm⁻¹ the fit can be off by tens of cm⁻¹, and can hide a weak instability. A mode can be low because its atoms are heavy, so these shares needn't show which atom is held most loosely.", "At 300 K its phonons are strongly damped. Heat then also shifts their frequencies, which is left out, and can change the value by a third or more.", "A separate calculation of its harmonic spectrum, by frozen waves, found no imaginary mode at its own wavevectors."]}, "run_times": {"this_property": ["Drawing of randomly displaced supercells: 4 s on 4 vCPUs (Intel Xeon).", "r²SCAN single point, 144 runs: from 7 s (78 atoms, 4 k-points) to 38 s (130 atoms, 4 k-points) on 16 vCPUs, summing to 27 min.", "r²SCAN single point, 2 runs (78 atoms, 2 k-points): 14 to 15 s each on 4 vCPUs (Intel Xeon).", "r²SCAN DFPT permittivity and Born charges with their ground state (26 atoms, 36 k-points, further k-points of its own for the field's response): 21 s on 16 vCPUs (AMD EPYC).", "phono3py and our own script, phonon Boltzmann transport with three-phonon scattering and randomly sampled four-phonon processes, after a fit of force constants to given forces (26 atoms, 245 three-phonon q-points): 32 min on 16 vCPUs (AMD EPYC).", "Together these used 16 vCPU-hours."]}}